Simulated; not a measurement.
{"formula": "Mg2AuSn", "space_group": "P4/mmm", "property": "electric field gradients and quadrupole couplings", "method": {"name": "r²SCAN", "program": "dft", "known_error": "These runs use's own PAW data, which differ from the ground state's."}, "notes": ["The gradients are for atoms at rest. Vzz is the tensor's principal value of largest size. A coupling is the size of eQVzz/h, for the isotope's tabulated quadrupole moment Q (Stone, IAEA, INDC(NDS)-0833, 2021).", "Spin–orbit coupling is left out, which can move the gradients at and beside Au and Sn. In our tests it moved some heavy elements' by next to nothing, and Bi's in Bi₂Se₃ by over half."], "caution": "Some of these results are doubtful; see the notes after them.", "values": {"sites": {"Mg": {"Vzz_1e21_V_per_m2": 0.48, "asymmetry": 0.0, "isotope": "25Mg", "quadrupole_coupling_size_MHz": 2.29, "highest_NQR_line_MHz": 0.688}, "Au": {"Vzz_1e21_V_per_m2": 9.68, "asymmetry": 0.0, "Vzz_axis": "along c", "isotope": "197Au", "quadrupole_coupling_size_MHz": 128, "highest_NQR_line_MHz": 64.0}, "Sn": {"Vzz_1e21_V_per_m2": -5.72, "asymmetry": 0.0}}}, "structure": {"cell": {"a": 3.274, "c": 7.695}, "sites": [["Mg", "2g", 0, 0, 0.2077], ["Au", "1c", 0.5, 0.5, 0], ["Sn", "1d", 0.5, 0.5, 0.5]], "relaxed_in": "r²SCAN", "starting_structure": "a calculated one from the Alexandria database"}, "ground_state": {"method": "r²SCAN", "program": "dft", "energy_above_hull_meV_per_atom": 86, "magnetic_order": "none"}, "notes_on_the_results": {"notes": ["By Löwdin's projections in the DFT code, Au's d orbitals hold 9.82 electrons, and dxy + dx²−y² − (dxz + dyz)/2 − dz² is 0.00, with z along the axis of Vzz. These counts move charge from anions to cations, so they compare only between sites with like neighbours, and to about 0.03 electron. A positive imbalance makes Vzz more positive, but uneven p orbitals, which aren't counted, often outweigh it.", "The gradient at Au is less sure than the known error says. Those of linear gold(I) were 11 to 38% too small, and those of square-planar gold(III) up to 1.9 mm/s off, most of all where the measured one is near zero.", "At Mg and Sn, a coarser mesh of k-points may change the gradient by up to a quarter, or by 0.04 × 10²¹ V/m² where it is small."]}, "run_times": {"this_property": ["r²SCAN single point with electric field gradients (4 atoms, 11,560 k-points): 86 s on 4 vCPUs (Intel Xeon).", "r²SCAN single point with electric field gradients on a coarser k-mesh as a check (4 atoms, 4,732 k-points): 36 s on 4 vCPUs (Intel Xeon).", "r²SCAN single point (4 atoms, 2,400 k-points): 13 s on 4 vCPUs (AMD EPYC).", "Together these used 9.0 vCPU-minutes."]}}